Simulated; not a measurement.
{"material": "amorphous Zn₀.₉Sc₀.₁O₁.₀₅ on 4H-SiC", "family": "amorphous insulators on GaN and silicon carbide", "design": {"channel": "4H-SiC", "host": "Zn", "guest": "Sc", "share": 0.1, "nitrogen": 0}, "what": "one periodic stack of amorphous Zn₀.₉Sc₀.₁O₁.₀₅ and 4H-SiC(0001), with two interfaces", "formula": "Sc6Zn56C120H24O77Si120", "method": "Quenched from the melt with the learned potential PET-MAD, and partly relaxed in r²SCAN with the channel's inner planes held. The barriers use this stack's line-up, HSE06 edges for the channel, and dielectric-dependent PBE0 edges for the vibrating glass. The channel is two mirrored halves, whose backs are capped with hydrogen and face each other across a gap.", "check_against_measurements": {"summary": "Barriers for holes were compared with 18 photoemission values from three groups, mostly of simple oxides on GaN. A change of insulator within one group's values was 0.63 eV off, against 1.03 eV for predicting no change, but among the metal oxides alone it was hardly better than predicting no change. Barriers for electrons failed the same check (1.6 eV off, no better than no change), and oxynitrides, the interface's own dipole and the other properties are unchecked.", "properties": {"barrier for holes": {"bar": "missed, with an error in a change of 0.63 eV, where 0.5 was allowed and predicting no change gives 1.03", "least_change_taken_as_resolved": "0.65 eV"}}, "failed": {"barrier for electrons": "an error in a change of 1.63 eV, against a bar of 0.50 and 1.60 for predicting no change"}}, "known_limit": "Against 12 measured cases on GaN and SiC, ten of this method's conduction edges were within about 0.8 eV, as often high as low. MgO's was about 3 eV too low, and that of an oxide of Al and Ti 1.5 eV too high. So a change in the barrier for electrons between insulators was no better than predicting none.", "caveats": ["By our own rule, a cell is partly crystallised if its cations' strongest Bragg peak is over half a perfect crystal's. Glassy ones have 0.15 to 0.4 of it, and some lie between.", "The hybrid's gaps of these glasses can miss those of real films by about 2 eV either way. Silica's is 9.9 eV against a measured 8.9 (Afanas'ev and Stesmans, 2000), and MgO's barriers on GaN are 2.3 eV for holes and 0.1 for electrons, against a measured 1.2 and 2.8 (Supardan and colleagues, 2019)."], "quench_ps": 14.1, "partly_crystallised": false, "strongest_bragg_peak_of_the_cations": 0.44, "barriers_ev": {"electrons": -1.928, "holes": 1.945}, "r2scan_gap_at_one_k_point_ev": 0.938, "largest_force_left_ev_angstrom": 0.084, "structure_from_learned_potential": {"lattice_angstrom": [[9.228, 5.328, 0.0], [-9.228, 5.328, 0.0], [0.0, 0.0, 48.547]], "sites_fractional": [["Si", 0.9991, 0.5014, 0.5646], ["Si", 0.167, 0.8368, 0.5643], ["Si", 0.0008, 0.0015, 0.5653], ["Si", 0.1671, 0.3365, 0.5651], ["Si", 0.3361, 0.6683, 0.5645], ["Si", 0.3341, 0.1683, 0.5651], ["Si", 0.4986, 0.5015, 0.5654], ["Si", 0.6676, 0.8362, 0.5655], ["Si", 0.4997, 0.0013, 0.5646], ["Si", 0.6671, 0.3362, 0.5643], ["Si", 0.8353, 0.6708, 0.5654], ["Si", 0.8355, 0.1685, 0.5643], ["C", 0.1676, 0.6685, 0.552], ["C", 0.334, 0.0024, 0.5516], ["C", 0.1672, 0.1689, 0.5522], ["C", 0.3332, 0.501, 0.5516], ["C", 0.5014, 0.8355, 0.5517], ["C", 0.4996, 0.3351, 0.5519], ["C", 0.6667, 0.6686, 0.5524], ["C", 0.8344, 0.0012, 0.552], ["C", 0.6676, 0.1683, 0.5517], ["C", 0.8339, 0.5031, 0.5518], ["C", 0.0006, 0.836, 0.5516], ["C", 0.0009, 0.3357, 0.5516], ["Si", 0.1667, 0.6669, 0.5129], ["Si", 0.3334, 0.0005, 0.5128], ["Si", 0.1667, 0.167, 0.5131], ["Si", 0.3332, 0.5, 0.5128], ["Si", 0.5004, 0.8336, 0.5128], ["Si", 0.4997, 0.3337, 0.5129], ["Si", 0.6666, 0.667, 0.5132], ["Si", 0.8334, 0.9999, 0.5129], ["Si", 0.6667, 0.1668, 0.5128], ["Si", 0.8334, 0.5007, 0.5128], ["Si", 0.9999, 0.8338, 0.5128], ["Si", 0.0003, 0.3338, 0.5128], ["C", 0.1667, 0.5, 0.4998], ["C", 0.3333, 0.8333, 0.4998], ["C", 0.1667, 1.0, 0.4998], ["C", 0.3333, 0.3333, 0.4998], ["C", 0.5, 0.6667, 0.4998], ["C", 0.5, 0.1667, 0.4998], ["C", 0.6667, 0.5, 0.4998], ["C", 0.8333, 0.8333, 0.4998], ["C", 0.6667, 1.0, 0.4998], ["C", 0.8333, 0.3333, 0.4998], ["C", 0.0, 0.6667, 0.4998], ["C", 0.0, 0.1667, 0.4998], ["Si", 0.1667, 0.5, 0.4608], ["Si", 0.3333, 0.8333, 0.4608], ["Si", 0.1667, 1.0, 0.4608], ["Si", 0.3333, 0.3333, 0.4608], ["Si", 0.5, 0.6667, 0.4608], ["Si", 0.5, 0.1667, 0.4608], ["Si", 0.6667, 0.5, 0.4608], ["Si", 0.8333, 0.8333, 0.4608], ["Si", 0.6667, 1.0, 0.4608], ["Si", 0.8333, 0.3333, 0.4608], ["Si", 0.0, 0.6667, 0.4608], ["Si", 0.0, 0.1667, 0.4608], ["C", 0.1667, 0.6667, 0.4478], ["C", 0.3333, 0.0, 0.4478], ["C", 0.1667, 0.1667, 0.4478], ["C", 0.3333, 0.5, 0.4478], ["C", 0.5, 0.8333, 0.4478], ["C", 0.5, 0.3333, 0.4478], ["C", 0.6667, 0.6667, 0.4478], ["C", 0.8333, 0.0, 0.4478], ["C", 0.6667, 0.1667, 0.4478], ["C", 0.8333, 0.5, 0.4478], ["C", 0.0, 0.8333, 0.4478], ["C", 0.0, 0.3333, 0.4478], ["Si", 0.1667, 0.6667, 0.4089], ["Si", 0.3333, 0.0, 0.4089], ["Si", 0.1667, 0.1667, 0.4089], ["Si", 0.3333, 0.5, 0.4089], ["Si", 0.5, 0.8333, 0.4089], ["Si", 0.5, 0.3333, 0.4089], ["Si", 0.6667, 0.6667, 0.4089], ["Si", 0.8333, 0.0, 0.4089], ["Si", 0.6667, 0.1667, 0.4089], ["Si", 0.8333, 0.5, 0.4089], ["Si", 0.0, 0.8333, 0.4089], ["Si", 0.0, 0.3333, 0.4089], ["C", 1.0, 0.5, 0.396], ["C", 0.1667, 0.8333, 0.396], ["C", 0.0, 0.0, 0.396], ["C", 0.1667, 0.3333, 0.396], ["C", 0.3333, 0.6667, 0.396], ["C", 0.3333, 0.1667, 0.396], ["C", 0.5, 0.5, 0.396], ["C", 0.6667, 0.8333, 0.396], ["C", 0.5, 1.0, 0.396], ["C", 0.6667, 0.3333, 0.396], ["C", 0.8333, 0.6667, 0.396], ["C", 0.8333, 0.1667, 0.396], ["Si", 1.0, 0.5, 0.357], ["Si", 0.1667, 0.8333, 0.357], ["Si", 0.0, 0.0, 0.357], ["Si", 0.1667, 0.3333, 0.357], ["Si", 0.3333, 0.6667, 0.357], ["Si", 0.3333, 0.1667, 0.357], ["Si", 0.5, 0.5, 0.357], ["Si", 0.6667, 0.8333, 0.357], ["Si", 0.5, 1.0, 0.357], ["Si", 0.6667, 0.3333, 0.357], ["Si", 0.8333, 0.6667, 0.357], ["Si", 0.8333, 0.1667, 0.357], ["C", 0.1667, 0.6667, 0.344], ["C", 0.3333, 0.0, 0.344], ["C", 0.1667, 0.1667, 0.344], ["C", 0.3333, 0.5, 0.344], ["C", 0.5, 0.8333, 0.344], ["C", 0.5, 0.3333, 0.344], ["C", 0.6667, 0.6667, 0.344], ["C", 0.8333, 0.0, 0.344], ["C", 0.6667, 0.1667, 0.344], ["C", 0.8333, 0.5, 0.344], ["C", 0.0, 0.8333, 0.344], ["C", 0.0, 0.3333, 0.344], ["H", 0.1667, 0.6667, 0.322], ["H", 0.3333, 0.0, 0.322], ["H", 0.1667, 0.1667, 0.322], ["H", 0.3333, 0.5, 0.322], ["H", 0.5, 0.8333, 0.322], ["H", 0.5, 0.3333, 0.322], ["H", 0.6667, 0.6667, 0.322], ["H", 0.8333, 0.0, 0.322], ["H", 0.6667, 0.1667, 0.322], ["H", 0.8333, 0.5, 0.322], ["H", 0.0, 0.8333, 0.322], ["H", 0.0, 0.3333, 0.322], ["Si", 0.001, 0.4993, 0.0006], ["Si", 0.1606, 0.8286, 0.9995], ["Si", 0.0009, 0.0017, 0.0001], ["Si", 0.1668, 0.3342, 0.9996], ["Si", 0.3321, 0.666, 0.9997], ["Si", 0.3323, 0.1667, 0.9998], ["Si", 0.499, 0.5002, 0.0004], ["Si", 0.6688, 0.837, 0.9994], ["Si", 0.4974, 0.999, 0.0003], ["Si", 0.6669, 0.333, 0.9999], ["Si", 0.8323, 0.667, 0.9997], ["Si", 0.8337, 0.1699, 0.9992], ["C", 0.167, 0.6669, 0.0131], ["C", 0.3295, 0.9981, 0.0123], ["C", 0.1672, 0.168, 0.0127], ["C", 0.3326, 0.5002, 0.013], ["C", 0.5003, 0.8328, 0.0124], ["C", 0.4994, 0.3331, 0.0127], ["C", 0.6664, 0.6687, 0.0124], ["C", 0.8336, 0.002, 0.0124], ["C", 0.6654, 0.1661, 0.013], ["C", 0.8335, 0.5006, 0.0127], ["C", 0.9981, 0.8333, 0.013], ["C", 0.0004, 0.333, 0.013], ["Si", 0.1669, 0.6668, 0.0518], ["Si", 0.3324, 0.9996, 0.0516], ["Si", 0.1668, 0.167, 0.0517], ["Si", 0.3329, 0.5, 0.0518], ["Si", 0.5002, 0.8331, 0.0516], ["Si", 0.4998, 0.3331, 0.0517], ["Si", 0.6667, 0.6674, 0.0516], ["Si", 0.8331, 0.0003, 0.0516], ["Si", 0.6666, 0.1666, 0.0517], ["Si", 0.8334, 0.5002, 0.0517], ["Si", 0.9997, 0.8333, 0.0518], ["Si", 0.0, 0.3331, 0.0518], ["C", 0.1667, 0.5, 0.0647], ["C", 0.3333, 0.8333, 0.0647], ["C", 0.1667, 1.0, 0.0647], ["C", 0.3333, 0.3333, 0.0647], ["C", 0.5, 0.6667, 0.0647], ["C", 0.5, 0.1667, 0.0647], ["C", 0.6667, 0.5, 0.0647], ["C", 0.8333, 0.8333, 0.0647], ["C", 0.6667, 1.0, 0.0647], ["C", 0.8333, 0.3333, 0.0647], ["C", 0.0, 0.6667, 0.0647], ["C", 0.0, 0.1667, 0.0647], ["Si", 0.1667, 0.5, 0.1037], ["Si", 0.3333, 0.8333, 0.1037], ["Si", 0.1667, 1.0, 0.1037], ["Si", 0.3333, 0.3333, 0.1037], ["Si", 0.5, 0.6667, 0.1037], ["Si", 0.5, 0.1667, 0.1037], ["Si", 0.6667, 0.5, 0.1037], ["Si", 0.8333, 0.8333, 0.1037], ["Si", 0.6667, 1.0, 0.1037], ["Si", 0.8333, 0.3333, 0.1037], ["Si", 0.0, 0.6667, 0.1037], ["Si", 0.0, 0.1667, 0.1037], ["C", 0.1667, 0.6667, 0.1167], ["C", 0.3333, 0.0, 0.1167], ["C", 0.1667, 0.1667, 0.1167], ["C", 0.3333, 0.5, 0.1167], ["C", 0.5, 0.8333, 0.1167], ["C", 0.5, 0.3333, 0.1167], ["C", 0.6667, 0.6667, 0.1167], ["C", 0.8333, 0.0, 0.1167], ["C", 0.6667, 0.1667, 0.1167], ["C", 0.8333, 0.5, 0.1167], ["C", 0.0, 0.8333, 0.1167], ["C", 0.0, 0.3333, 0.1167], ["Si", 0.1667, 0.6667, 0.1556], ["Si", 0.3333, 0.0, 0.1556], ["Si", 0.1667, 0.1667, 0.1556], ["Si", 0.3333, 0.5, 0.1556], ["Si", 0.5, 0.8333, 0.1556], ["Si", 0.5, 0.3333, 0.1556], ["Si", 0.6667, 0.6667, 0.1556], ["Si", 0.8333, 0.0, 0.1556], ["Si", 0.6667, 0.1667, 0.1556], ["Si", 0.8333, 0.5, 0.1556], ["Si", 0.0, 0.8333, 0.1556], ["Si", 0.0, 0.3333, 0.1556], ["C", 1.0, 0.5, 0.1685], ["C", 0.1667, 0.8333, 0.1685], ["C", 0.0, 0.0, 0.1685], ["C", 0.1667, 0.3333, 0.1685], ["C", 0.3333, 0.6667, 0.1685], ["C", 0.3333, 0.1667, 0.1685], ["C", 0.5, 0.5, 0.1685], ["C", 0.6667, 0.8333, 0.1685], ["C", 0.5, 1.0, 0.1685], ["C", 0.6667, 0.3333, 0.1685], ["C", 0.8333, 0.6667, 0.1685], ["C", 0.8333, 0.1667, 0.1685], ["Si", 1.0, 0.5, 0.2075], ["Si", 0.1667, 0.8333, 0.2075], ["Si", 0.0, 0.0, 0.2075], ["Si", 0.1667, 0.3333, 0.2075], ["Si", 0.3333, 0.6667, 0.2075], ["Si", 0.3333, 0.1667, 0.2075], ["Si", 0.5, 0.5, 0.2075], ["Si", 0.6667, 0.8333, 0.2075], ["Si", 0.5, 1.0, 0.2075], ["Si", 0.6667, 0.3333, 0.2075], ["Si", 0.8333, 0.6667, 0.2075], ["Si", 0.8333, 0.1667, 0.2075], ["C", 0.1667, 0.6667, 0.2204], ["C", 0.3333, 0.0, 0.2204], ["C", 0.1667, 0.1667, 0.2204], ["C", 0.3333, 0.5, 0.2204], ["C", 0.5, 0.8333, 0.2204], ["C", 0.5, 0.3333, 0.2204], ["C", 0.6667, 0.6667, 0.2204], ["C", 0.8333, 0.0, 0.2204], ["C", 0.6667, 0.1667, 0.2204], ["C", 0.8333, 0.5, 0.2204], ["C", 0.0, 0.8333, 0.2204], ["C", 0.0, 0.3333, 0.2204], ["H", 0.1667, 0.6667, 0.2425], ["H", 0.3333, 0.0, 0.2425], ["H", 0.1667, 0.1667, 0.2425], ["H", 0.3333, 0.5, 0.2425], ["H", 0.5, 0.8333, 0.2425], ["H", 0.5, 0.3333, 0.2425], ["H", 0.6667, 0.6667, 0.2425], ["H", 0.8333, 0.0, 0.2425], ["H", 0.6667, 0.1667, 0.2425], ["H", 0.8333, 0.5, 0.2425], ["H", 0.0, 0.8333, 0.2425], ["H", 0.0, 0.3333, 0.2425], ["Zn", 0.9118, 0.2524, 0.7065], ["Zn", 0.8334, 0.5033, 0.6269], ["O", 0.9016, 0.4928, 0.918], ["O", 0.4993, 0.0032, 0.5984], ["O", 0.9443, 0.5362, 0.8515], ["O", 0.4845, 0.1105, 0.8594], ["Zn", 0.3562, 0.657, 0.8901], ["Sc", 0.3956, 0.7732, 0.726], ["Zn", 0.8583, 0.8453, 0.9457], ["Zn", 0.9759, 0.6451, 0.9445], ["O", 0.8071, 0.9287, 0.8549], ["O", 0.0049, 0.0077, 0.9665], ["O", 0.3688, 0.7107, 0.7672], ["O", 0.6655, 0.5519, 0.6968], ["O", 0.1682, 0.3348, 0.9657], ["O", 0.9882, 0.6732, 0.6493], ["O", 0.9235, 0.084, 0.7049], ["O", 0.8165, 0.3226, 0.6448], ["O", 0.6523, 0.8441, 0.8075], ["O", 0.7215, 0.7543, 0.7501], ["O", 0.1545, 0.0134, 0.6486], ["O", 0.4307, 0.9894, 0.7431], ["O", 0.1114, 0.8067, 0.7515], ["Sc", 0.9958, 0.3395, 0.6283], ["Zn", 0.6604, 0.0198, 0.9465], ["O", 0.0025, 0.1696, 0.6453], ["Zn", 0.1568, 0.1699, 0.9454], ["O", 0.275, 0.0945, 0.7057], ["Zn", 0.8583, 0.8744, 0.8166], ["Zn", 0.3366, 0.9976, 0.626], ["O", 0.1401, 0.8897, 0.8579], ["Zn", 0.1624, 0.4956, 0.9457], ["O", 0.4914, 0.1719, 0.6481], ["O", 0.8483, 0.6928, 0.8109], ["Zn", 0.4893, 0.8375, 0.6263], ["O", 0.3155, 0.0026, 0.9106], ["O", 0.164, 0.3378, 0.5992], ["Zn", 0.4042, 0.3548, 0.774], ["O", 0.5238, 0.3476, 0.9089], ["O", 0.8434, 0.5507, 0.7449], ["Zn", 0.0485, 0.6055, 0.7364], ["Sc", 0.2988, 0.9349, 0.7782], ["O", 0.5092, 0.6741, 0.6497], ["Zn", 0.6976, 0.412, 0.7184], ["Zn", 0.8365, 0.6828, 0.6723], ["O", 0.4926, 0.5011, 0.5991], ["Zn", 0.6043, 0.1433, 0.8294], ["Zn", 0.7571, 0.0424, 0.7931], ["O", 0.0063, 0.4988, 0.9671], ["Zn", 0.814, 0.7969, 0.8811], ["O", 0.6719, 0.521, 0.6428], ["Zn", 0.5675, 0.5784, 0.7275], ["Zn", 0.3359, 0.1658, 0.6704], ["O", 0.2047, 0.7213, 0.7066], ["Zn", 0.8014, 0.3199, 0.9398], ["O", 0.1492, 0.8175, 0.9656], ["Zn", 0.9924, 0.4856, 0.8855], ["O", 0.9688, 0.8324, 0.7004], ["Zn", 0.173, 0.6721, 0.6168], ["O", 0.8348, 0.6737, 0.966], ["Zn", 0.6553, 0.1766, 0.6681], ["O", 0.014, 0.3148, 0.8618], ["Zn", 0.1621, 0.6747, 0.6679], ["O", 0.5233, 0.3708, 0.7418], ["Zn", 0.6683, 0.6772, 0.6212], ["Zn", 0.9486, 0.3969, 0.8284], ["O", 0.4999, 0.5008, 0.9667], ["O", 0.3328, 0.1678, 0.5991], ["Zn", 0.5089, 0.345, 0.9479], ["O", 0.9983, 0.5011, 0.5986], ["Sc", 0.5092, 0.1558, 0.8986], ["O", 0.0037, 0.003, 0.5993], ["Zn", 0.1326, 0.9715, 0.8936], ["Zn", 0.7559, 0.5892, 0.7758], ["Zn", 0.6509, 0.5809, 0.8275], ["O", 0.963, 0.0728, 0.8057], ["O", 0.6667, 0.336, 0.598], ["Zn", 0.518, 0.508, 0.6681], ["Zn", 0.0183, 0.7199, 0.8344], ["O", 0.6686, 0.841, 0.5996], ["Zn", 0.3176, 0.9732, 0.9482], ["O", 0.4879, 0.9903, 0.9667], ["O", 0.8295, 0.1755, 0.9658], ["Zn", 0.6447, 0.8542, 0.6722], ["O", 0.6666, 0.1429, 0.9176], ["Zn", 0.1264, 0.143, 0.7838], ["O", 0.3476, 0.3395, 0.6492], ["Zn", 0.198, 0.6248, 0.7898], ["Zn", 0.5952, 0.8206, 0.8472], ["Zn", 0.4986, 0.6633, 0.9483], ["O", 0.9333, 0.832, 0.9108], ["O", 0.1919, 0.777, 0.8101], ["O", 0.641, 0.6358, 0.8629], ["Zn", 0.1719, 0.8908, 0.7105], ["O", 0.5578, 0.5285, 0.7925], ["Zn", 0.5132, 0.3432, 0.6225], ["Zn", 0.3348, 0.5185, 0.6279], ["O", 0.181, 0.5011, 0.9054], ["Sc", 0.1703, 0.1767, 0.6246], ["O", 0.3145, 0.8238, 0.644], ["O", 0.8397, 0.1715, 0.5981], ["O", 0.0376, 0.4154, 0.7304], ["Sc", 0.3278, 0.9076, 0.8435], ["O", 0.7909, 0.1921, 0.8209], ["O", 0.1672, 0.8399, 0.5981], ["O", 0.1462, 0.1583, 0.9066], ["Zn", 0.0113, 0.8357, 0.6241], ["O", 0.5157, 0.6636, 0.91], ["O", 0.7942, 0.1143, 0.7561], ["Zn", 0.5434, 0.7068, 0.7791], ["O", 0.3311, 0.1672, 0.9653], ["O", 0.5996, 0.8959, 0.7104], ["O", 0.4119, 0.7834, 0.8598], ["Zn", 0.7882, 0.9424, 0.7297], ["Zn", 0.669, 0.1686, 0.617], ["O", 0.6562, 0.0091, 0.6474], ["O", 0.3964, 0.5844, 0.7182], ["O", 0.213, 0.3367, 0.7682], ["Zn", 0.2319, 0.4418, 0.7358], ["Zn", 0.9907, 0.0044, 0.6756], ["O", 0.3314, 0.6586, 0.9657], ["O", 0.6739, 0.8443, 0.9642], ["Zn", 0.5532, 0.5199, 0.8952], ["O", 0.8156, 0.8494, 0.6537], ["O", 0.2913, 0.1242, 0.7753], ["O", 0.4464, 0.0054, 0.808], ["Zn", 0.394, 0.1623, 0.7366], ["O", 0.6644, 0.3342, 0.9664], ["Zn", 0.8277, 0.0049, 0.6254], ["O", 0.1607, 0.5139, 0.6458], ["Zn", 0.9133, 0.7651, 0.737], ["Zn", 0.9587, 0.3048, 0.7657], ["O", 0.7195, 0.2469, 0.7061], ["O", 0.3412, 0.6692, 0.5983], ["Zn", 0.1237, 0.3017, 0.8908], ["Zn", 0.6283, 0.082, 0.7314], ["O", 0.0249, 0.4513, 0.7921], ["Zn", 0.909, 0.1302, 0.8455], ["O", 0.8417, 0.6795, 0.5991]]}, "structure_after_r2scan": {"lattice_angstrom": [[9.228, 5.328, 0.0], [-9.228, 5.328, 0.0], [0.0, 0.0, 48.547]], "sites_fractional": [["Si", 0.9989, 0.4997, 0.5645], ["Si", 0.167, 0.8352, 0.5642], ["Si", 0.0006, 0.9998, 0.5652], ["Si", 0.1671, 0.3347, 0.565], ["Si", 0.3362, 0.667, 0.5642], ["Si", 0.334, 0.1665, 0.5649], ["Si", 0.4983, 0.4997, 0.5652], ["Si", 0.6674, 0.8345, 0.5653], ["Si", 0.5, 0.9999, 0.5642], ["Si", 0.6673, 0.3349, 0.564], ["Si", 0.8355, 0.6691, 0.5651], ["Si", 0.8355, 0.167, 0.5641], ["C", 0.1675, 0.6672, 0.5521], ["C", 0.334, 0.0008, 0.5516], ["C", 0.1671, 0.1674, 0.5523], ["C", 0.3331, 0.4997, 0.5516], ["C", 0.5015, 0.8341, 0.5517], ["C", 0.4997, 0.3337, 0.5519], ["C", 0.6667, 0.667, 0.5525], ["C", 0.8342, 0.9997, 0.552], ["C", 0.6677, 0.1672, 0.5517], ["C", 0.8339, 0.5017, 0.5517], ["C", 0.0007, 0.8346, 0.5516], ["C", 0.001, 0.3343, 0.5517], ["Si", 0.1667, 0.6666, 0.5129], ["Si", 0.3334, 0.0002, 0.5127], ["Si", 0.1667, 0.1667, 0.513], ["Si", 0.3332, 0.4997, 0.5128], ["Si", 0.5004, 0.8334, 0.5128], ["Si", 0.4997, 0.3334, 0.5129], ["Si", 0.6666, 0.6666, 0.5132], ["Si", 0.8334, 0.9996, 0.5129], ["Si", 0.6668, 0.1666, 0.5127], ["Si", 0.8334, 0.5005, 0.5128], ["Si", 0.9999, 0.8336, 0.5128], ["Si", 0.0003, 0.3335, 0.5127], ["C", 0.1667, 0.5, 0.4998], ["C", 0.3333, 0.8333, 0.4998], ["C", 0.1667, 1.0, 0.4998], ["C", 0.3333, 0.3333, 0.4998], ["C", 0.5, 0.6667, 0.4998], ["C", 0.5, 0.1667, 0.4998], ["C", 0.6667, 0.5, 0.4998], ["C", 0.8333, 0.8333, 0.4998], ["C", 0.6667, 1.0, 0.4998], ["C", 0.8333, 0.3333, 0.4998], ["C", 0.0, 0.6667, 0.4998], ["C", 0.0, 0.1667, 0.4998], ["Si", 0.1667, 0.5, 0.4608], ["Si", 0.3333, 0.8333, 0.4608], ["Si", 0.1667, 1.0, 0.4608], ["Si", 0.3333, 0.3333, 0.4608], ["Si", 0.5, 0.6667, 0.4608], ["Si", 0.5, 0.1667, 0.4608], ["Si", 0.6667, 0.5, 0.4608], ["Si", 0.8333, 0.8333, 0.4608], ["Si", 0.6667, 1.0, 0.4608], ["Si", 0.8333, 0.3333, 0.4608], ["Si", 0.0, 0.6667, 0.4608], ["Si", 0.0, 0.1667, 0.4608], ["C", 0.1667, 0.6667, 0.4478], ["C", 0.3333, 0.0, 0.4478], ["C", 0.1667, 0.1667, 0.4478], ["C", 0.3333, 0.5, 0.4478], ["C", 0.5, 0.8333, 0.4478], ["C", 0.5, 0.3333, 0.4478], ["C", 0.6667, 0.6667, 0.4478], ["C", 0.8333, 0.0, 0.4478], ["C", 0.6667, 0.1667, 0.4478], ["C", 0.8333, 0.5, 0.4478], ["C", 0.0, 0.8333, 0.4478], ["C", 0.0, 0.3333, 0.4478], ["Si", 0.1667, 0.6667, 0.4089], ["Si", 0.3333, 0.0, 0.4089], ["Si", 0.1667, 0.1667, 0.4089], ["Si", 0.3333, 0.5, 0.4089], ["Si", 0.5, 0.8333, 0.4089], ["Si", 0.5, 0.3333, 0.4089], ["Si", 0.6667, 0.6667, 0.4089], ["Si", 0.8333, 0.0, 0.4089], ["Si", 0.6667, 0.1667, 0.4089], ["Si", 0.8333, 0.5, 0.4089], ["Si", 0.0, 0.8333, 0.4089], ["Si", 0.0, 0.3333, 0.4089], ["C", 1.0, 0.5, 0.396], ["C", 0.1667, 0.8333, 0.396], ["C", 0.0, 0.0, 0.396], ["C", 0.1667, 0.3333, 0.396], ["C", 0.3333, 0.6667, 0.396], ["C", 0.3333, 0.1667, 0.396], ["C", 0.5, 0.5, 0.396], ["C", 0.6667, 0.8333, 0.396], ["C", 0.5, 1.0, 0.396], ["C", 0.6667, 0.3333, 0.396], ["C", 0.8333, 0.6667, 0.396], ["C", 0.8333, 0.1667, 0.396], ["Si", 1.0, 0.5, 0.357], ["Si", 0.1667, 0.8333, 0.357], ["Si", 0.0, 0.0, 0.357], ["Si", 0.1667, 0.3333, 0.357], ["Si", 0.3333, 0.6667, 0.357], ["Si", 0.3333, 0.1667, 0.357], ["Si", 0.5, 0.5, 0.357], ["Si", 0.6667, 0.8333, 0.357], ["Si", 0.5, 1.0, 0.357], ["Si", 0.6667, 0.3333, 0.357], ["Si", 0.8333, 0.6667, 0.357], ["Si", 0.8333, 0.1667, 0.357], ["C", 0.1667, 0.6667, 0.344], ["C", 0.3333, 0.0, 0.344], ["C", 0.1667, 0.1667, 0.344], ["C", 0.3333, 0.5, 0.344], ["C", 0.5, 0.8333, 0.344], ["C", 0.5, 0.3333, 0.344], ["C", 0.6667, 0.6667, 0.344], ["C", 0.8333, 0.0, 0.344], ["C", 0.6667, 0.1667, 0.344], ["C", 0.8333, 0.5, 0.344], ["C", 0.0, 0.8333, 0.344], ["C", 0.0, 0.3333, 0.344], ["H", 0.1667, 0.6667, 0.322], ["H", 0.3333, 0.0, 0.322], ["H", 0.1667, 0.1667, 0.322], ["H", 0.3333, 0.5, 0.322], ["H", 0.5, 0.8333, 0.322], ["H", 0.5, 0.3333, 0.322], ["H", 0.6667, 0.6667, 0.322], ["H", 0.8333, 0.0, 0.322], ["H", 0.6667, 0.1667, 0.322], ["H", 0.8333, 0.5, 0.322], ["H", 0.0, 0.8333, 0.322], ["H", 0.0, 0.3333, 0.322], ["Si", 0.0004, 0.4977, 0.0007], ["Si", 0.1601, 0.8274, 0.9995], ["Si", 0.0, 0.9999, 0.0001], ["Si", 0.1665, 0.3325, 0.9996], ["Si", 0.3317, 0.665, 0.9995], ["Si", 0.3318, 0.1649, 0.9999], ["Si", 0.4985, 0.4987, 0.0002], ["Si", 0.6683, 0.8357, 0.9995], ["Si", 0.4974, 0.9981, 0.0002], ["Si", 0.6667, 0.3318, 0.9999], ["Si", 0.8312, 0.6654, 0.9999], ["Si", 0.8339, 0.1688, 0.9993], ["C", 0.1664, 0.6656, 0.0129], ["C", 0.3294, 0.9969, 0.0122], ["C", 0.1667, 0.1664, 0.0126], ["C", 0.3324, 0.4992, 0.0128], ["C", 0.4999, 0.832, 0.0122], ["C", 0.4991, 0.3318, 0.0126], ["C", 0.6654, 0.6672, 0.0124], ["C", 0.8333, 0.0009, 0.0124], ["C", 0.6654, 0.165, 0.0128], ["C", 0.8332, 0.4994, 0.0127], ["C", 0.9976, 0.8321, 0.013], ["C", 0.0004, 0.332, 0.013], ["Si", 0.1668, 0.6665, 0.0518], ["Si", 0.3323, 0.9993, 0.0516], ["Si", 0.1667, 0.1667, 0.0517], ["Si", 0.3329, 0.4998, 0.0517], ["Si", 0.5001, 0.8328, 0.0516], ["Si", 0.4997, 0.3329, 0.0517], ["Si", 0.6665, 0.6671, 0.0516], ["Si", 0.833, 0.0001, 0.0516], ["Si", 0.6665, 0.1664, 0.0517], ["Si", 0.8334, 0.4999, 0.0517], ["Si", 0.9996, 0.833, 0.0518], ["Si", 0.0, 0.3329, 0.0518], ["C", 0.1667, 0.5, 0.0647], ["C", 0.3333, 0.8333, 0.0647], ["C", 0.1667, 1.0, 0.0647], ["C", 0.3333, 0.3333, 0.0647], ["C", 0.5, 0.6667, 0.0647], ["C", 0.5, 0.1667, 0.0647], ["C", 0.6667, 0.5, 0.0647], ["C", 0.8333, 0.8333, 0.0647], ["C", 0.6667, 1.0, 0.0647], ["C", 0.8333, 0.3333, 0.0647], ["C", 0.0, 0.6667, 0.0647], ["C", 0.0, 0.1667, 0.0647], ["Si", 0.1667, 0.5, 0.1037], ["Si", 0.3333, 0.8333, 0.1037], ["Si", 0.1667, 1.0, 0.1037], ["Si", 0.3333, 0.3333, 0.1037], ["Si", 0.5, 0.6667, 0.1037], ["Si", 0.5, 0.1667, 0.1037], ["Si", 0.6667, 0.5, 0.1037], ["Si", 0.8333, 0.8333, 0.1037], ["Si", 0.6667, 1.0, 0.1037], ["Si", 0.8333, 0.3333, 0.1037], ["Si", 0.0, 0.6667, 0.1037], ["Si", 0.0, 0.1667, 0.1037], ["C", 0.1667, 0.6667, 0.1167], ["C", 0.3333, 0.0, 0.1167], ["C", 0.1667, 0.1667, 0.1167], ["C", 0.3333, 0.5, 0.1167], ["C", 0.5, 0.8333, 0.1167], ["C", 0.5, 0.3333, 0.1167], ["C", 0.6667, 0.6667, 0.1167], ["C", 0.8333, 0.0, 0.1167], ["C", 0.6667, 0.1667, 0.1167], ["C", 0.8333, 0.5, 0.1167], ["C", 0.0, 0.8333, 0.1167], ["C", 0.0, 0.3333, 0.1167], ["Si", 0.1667, 0.6667, 0.1556], ["Si", 0.3333, 0.0, 0.1556], ["Si", 0.1667, 0.1667, 0.1556], ["Si", 0.3333, 0.5, 0.1556], ["Si", 0.5, 0.8333, 0.1556], ["Si", 0.5, 0.3333, 0.1556], ["Si", 0.6667, 0.6667, 0.1556], ["Si", 0.8333, 0.0, 0.1556], ["Si", 0.6667, 0.1667, 0.1556], ["Si", 0.8333, 0.5, 0.1556], ["Si", 0.0, 0.8333, 0.1556], ["Si", 0.0, 0.3333, 0.1556], ["C", 1.0, 0.5, 0.1685], ["C", 0.1667, 0.8333, 0.1685], ["C", 0.0, 0.0, 0.1685], ["C", 0.1667, 0.3333, 0.1685], ["C", 0.3333, 0.6667, 0.1685], ["C", 0.3333, 0.1667, 0.1685], ["C", 0.5, 0.5, 0.1685], ["C", 0.6667, 0.8333, 0.1685], ["C", 0.5, 1.0, 0.1685], ["C", 0.6667, 0.3333, 0.1685], ["C", 0.8333, 0.6667, 0.1685], ["C", 0.8333, 0.1667, 0.1685], ["Si", 1.0, 0.5, 0.2075], ["Si", 0.1667, 0.8333, 0.2075], ["Si", 0.0, 0.0, 0.2075], ["Si", 0.1667, 0.3333, 0.2075], ["Si", 0.3333, 0.6667, 0.2075], ["Si", 0.3333, 0.1667, 0.2075], ["Si", 0.5, 0.5, 0.2075], ["Si", 0.6667, 0.8333, 0.2075], ["Si", 0.5, 1.0, 0.2075], ["Si", 0.6667, 0.3333, 0.2075], ["Si", 0.8333, 0.6667, 0.2075], ["Si", 0.8333, 0.1667, 0.2075], ["C", 0.1667, 0.6667, 0.2204], ["C", 0.3333, 0.0, 0.2204], ["C", 0.1667, 0.1667, 0.2204], ["C", 0.3333, 0.5, 0.2204], ["C", 0.5, 0.8333, 0.2204], ["C", 0.5, 0.3333, 0.2204], ["C", 0.6667, 0.6667, 0.2204], ["C", 0.8333, 0.0, 0.2204], ["C", 0.6667, 0.1667, 0.2204], ["C", 0.8333, 0.5, 0.2204], ["C", 0.0, 0.8333, 0.2204], ["C", 0.0, 0.3333, 0.2204], ["H", 0.1667, 0.6667, 0.2425], ["H", 0.3333, 0.0, 0.2425], ["H", 0.1667, 0.1667, 0.2425], ["H", 0.3333, 0.5, 0.2425], ["H", 0.5, 0.8333, 0.2425], ["H", 0.5, 0.3333, 0.2425], ["H", 0.6667, 0.6667, 0.2425], ["H", 0.8333, 0.0, 0.2425], ["H", 0.6667, 0.1667, 0.2425], ["H", 0.8333, 0.5, 0.2425], ["H", 0.0, 0.8333, 0.2425], ["H", 0.0, 0.3333, 0.2425], ["Zn", 0.9144, 0.2399, 0.7052], ["Zn", 0.835, 0.4983, 0.6261], ["O", 0.8966, 0.4959, 0.9186], ["O", 0.5011, 0.001, 0.5982], ["O", 0.9709, 0.5194, 0.851], ["O", 0.4846, 0.0972, 0.8593], ["Zn", 0.352, 0.6461, 0.89], ["Sc", 0.4001, 0.7625, 0.7254], ["Zn", 0.8573, 0.8414, 0.9461], ["Zn", 0.9765, 0.6454, 0.9459], ["O", 0.8086, 0.9036, 0.8536], ["O", 0.0034, 0.0041, 0.9663], ["O", 0.3691, 0.7057, 0.7673], ["O", 0.6673, 0.5349, 0.6963], ["O", 0.1686, 0.3315, 0.9655], ["O", 0.991, 0.6675, 0.6491], ["O", 0.9335, 0.0752, 0.7053], ["O", 0.8175, 0.3175, 0.6448], ["O", 0.6513, 0.8235, 0.8071], ["O", 0.7242, 0.7385, 0.7505], ["O", 0.1514, 0.0076, 0.6488], ["O", 0.442, 0.9765, 0.7425], ["O", 0.1172, 0.7919, 0.7515], ["Sc", 0.9968, 0.3359, 0.6278], ["Zn", 0.6622, 0.02, 0.947], ["O", 0.0022, 0.1657, 0.6452], ["Zn", 0.1566, 0.165, 0.9458], ["O", 0.2833, 0.0789, 0.7054], ["Zn", 0.8498, 0.841, 0.8152], ["Zn", 0.3386, 0.9925, 0.6245], ["O", 0.136, 0.8686, 0.8583], ["Zn", 0.1629, 0.4915, 0.9465], ["O", 0.4929, 0.1645, 0.6473], ["O", 0.8373, 0.657, 0.8113], ["Zn", 0.4918, 0.8347, 0.6251], ["O", 0.315, 0.9883, 0.9101], ["O", 0.1647, 0.3343, 0.5993], ["Zn", 0.3986, 0.3324, 0.7731], ["O", 0.5171, 0.3348, 0.9091], ["O", 0.8458, 0.5343, 0.7449], ["Zn", 0.0529, 0.5902, 0.7362], ["Sc", 0.3133, 0.9166, 0.7781], ["O", 0.5103, 0.6641, 0.6498], ["Zn", 0.7023, 0.3973, 0.7177], ["Zn", 0.8381, 0.6737, 0.672], ["O", 0.4914, 0.4971, 0.5991], ["Zn", 0.6135, 0.1237, 0.8312], ["Zn", 0.7616, 0.0258, 0.7932], ["O", 0.0046, 0.4951, 0.9669], ["Zn", 0.8071, 0.7742, 0.8814], ["O", 0.6743, 0.5157, 0.6421], ["Zn", 0.5762, 0.5665, 0.7271], ["Zn", 0.3354, 0.1533, 0.6698], ["O", 0.2092, 0.7096, 0.7063], ["Zn", 0.8049, 0.3199, 0.9408], ["O", 0.1483, 0.8163, 0.9655], ["Zn", 0.999, 0.5044, 0.8878], ["O", 0.9663, 0.8185, 0.7016], ["Zn", 0.1733, 0.6691, 0.6163], ["O", 0.8313, 0.67, 0.9661], ["Zn", 0.6557, 0.1664, 0.6672], ["O", 0.0591, 0.2873, 0.855], ["Zn", 0.1672, 0.6695, 0.6672], ["O", 0.5295, 0.356, 0.7422], ["Zn", 0.6682, 0.6708, 0.6203], ["Zn", 0.9746, 0.3711, 0.8298], ["O", 0.4987, 0.4975, 0.9663], ["O", 0.3326, 0.1644, 0.5991], ["Zn", 0.5078, 0.3402, 0.9484], ["O", 0.998, 0.4984, 0.5986], ["Sc", 0.5087, 0.1465, 0.8987], ["O", 0.0031, 0.0003, 0.5993], ["Zn", 0.1308, 0.9597, 0.8942], ["Zn", 0.7458, 0.5602, 0.7753], ["Zn", 0.6365, 0.5603, 0.8271], ["O", 0.9639, 0.0359, 0.803], ["O", 0.6678, 0.3343, 0.5978], ["Zn", 0.5201, 0.4972, 0.6673], ["Zn", 0.0183, 0.6991, 0.8337], ["O", 0.6681, 0.8371, 0.5996], ["Zn", 0.3176, 0.9718, 0.9485], ["O", 0.4889, 0.9903, 0.9665], ["O", 0.8318, 0.1748, 0.9657], ["Zn", 0.6461, 0.8434, 0.6713], ["O", 0.6721, 0.1425, 0.9172], ["Zn", 0.1267, 0.1053, 0.7812], ["O", 0.3477, 0.3298, 0.6495], ["Zn", 0.197, 0.6092, 0.7904], ["Zn", 0.5959, 0.8055, 0.847], ["Zn", 0.4999, 0.6623, 0.9487], ["O", 0.9294, 0.8221, 0.9109], ["O", 0.1945, 0.7648, 0.8099], ["O", 0.631, 0.6162, 0.8626], ["Zn", 0.1702, 0.876, 0.7102], ["O", 0.5483, 0.5086, 0.7917], ["Zn", 0.5123, 0.3369, 0.6218], ["Zn", 0.3366, 0.5154, 0.6268], ["O", 0.1732, 0.4915, 0.9052], ["Sc", 0.1705, 0.1729, 0.6244], ["O", 0.3178, 0.8209, 0.6435], ["O", 0.84, 0.1687, 0.598], ["O", 0.042, 0.4015, 0.7294], ["Sc", 0.328, 0.8949, 0.8439], ["O", 0.7988, 0.1666, 0.8227], ["O", 0.1678, 0.838, 0.5982], ["O", 0.1451, 0.1481, 0.9069], ["Zn", 0.0098, 0.8305, 0.6237], ["O", 0.511, 0.654, 0.9099], ["O", 0.8031, 0.0966, 0.7562], ["Zn", 0.5403, 0.6934, 0.7781], ["O", 0.3305, 0.1631, 0.9652], ["O", 0.6067, 0.8799, 0.7103], ["O", 0.413, 0.7706, 0.8593], ["Zn", 0.797, 0.927, 0.729], ["Zn", 0.6702, 0.1672, 0.6163], ["O", 0.6583, 0.0001, 0.6474], ["O", 0.4038, 0.5726, 0.72], ["O", 0.199, 0.2964, 0.7638], ["Zn", 0.2325, 0.4195, 0.7328], ["Zn", 0.9927, 0.9962, 0.675], ["O", 0.3307, 0.6579, 0.9654], ["O", 0.6734, 0.8426, 0.964], ["Zn", 0.5434, 0.5064, 0.8961], ["O", 0.8196, 0.8419, 0.6534], ["O", 0.3025, 0.1073, 0.7749], ["O", 0.4561, 0.9889, 0.8085], ["Zn", 0.4029, 0.1463, 0.7361], ["O", 0.6646, 0.3317, 0.9663], ["Zn", 0.8293, 0.0009, 0.6246], ["O", 0.1637, 0.5089, 0.6454], ["Zn", 0.9178, 0.7483, 0.7383], ["Zn", 0.9835, 0.2828, 0.765], ["O", 0.7225, 0.2321, 0.7056], ["O", 0.342, 0.6674, 0.5982], ["Zn", 0.1309, 0.2964, 0.8904], ["Zn", 0.6406, 0.0676, 0.7313], ["O", 0.0374, 0.4264, 0.7924], ["Zn", 0.9299, 0.101, 0.8437], ["O", 0.8421, 0.6767, 0.599]]}, "definitions": "The barrier for holes is the channel's valence edge less the insulator's, and that for electrons is the insulator's conduction edge less the channel's. By our own rule, the glass's valence edge passes over one filled level for every 20 anions, which in oxides usually puts it 0.2 to 0.7 eV under the highest, and with nitrogen can put it further. Its conduction edge passes over up to as many empty levels that are spread over fewer than ten atoms.", "run_times": ["r²SCAN and HSE06 on the channel's crystal (8 atoms): 8 s on 16 vCPUs (Intel Xeon).", "melt, quench and vibrations of the glass with PET-MAD, 6 runs (131 atoms): 2,087 to 3,070 s each on 4 vCPUs (AMD EPYC).", "r²SCAN relaxation of the glass in the DFT code, 6 runs (131 atoms): 145 to 1,230 s each on 16 vCPUs (AMD EPYC, Intel Xeon).", "levels of the glass in the DFT code, once with HSE06 and twice with dielectric-dependent PBE0, 6 runs (131 atoms): 496 to 3,375 s each on 16 vCPUs (AMD EPYC, Intel Xeon).", "melt and quench of the insulator on the channel with PET-MAD, 10 runs (307 atoms): 758 to 4,069 s each on 16 vCPUs (AMD EPYC, Intel Xeon).", "r²SCAN relaxation of the stack in the DFT code, 10 runs (403 atoms): 287 to 671 s each on 16 vCPUs (AMD EPYC, Intel Xeon)."]}